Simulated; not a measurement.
{"formula": "Tl2SnVBr6", "space_group": "P2_1/c", "property": "relaxed structure and formation energy", "method": {"name": "r²SCAN+U+rVV10 (U = 1 eV on V)", "program": "our DFT code", "known_error": "On oxides and halides with a U in our tests, it missed measured formation enthalpies by 0.03 eV per atom and volumes by 2% on average. Its competing phases and elements may have used any of our builds. Put on one zero, their energies agreed within 0.13 meV per atom in nine of ten, but about one magnetic run in fifty ended in another state."}, "notes": ["A learned potential took the relaxation's first steps, and DFT finished it. No distortion of lower symmetry was looked for, except any that an order of spins or orbitals brings, so the crystal may be unstable against one.", "The values with spin–orbit coupling rest on a further run, with no atom moved and the spins started along c. All the others leave it out. In our tests on six compounds, our DFT code and VASP differed by 0.01 eV per atom on average in the coupling's effect on the formation energy.", "The hull is built from a list of measured and predicted phases of these elements, in the same method. Most of those were relaxed by a learned potential and then loosely by DFT, which in a few left the potential's cell as it was.", "The energies of the metals with a U, and of O₂, F₂ and Cl₂, each have a shift that is fitted to measured formation enthalpies.", "A label such as Br1 counts that element's sites, in the structure's order.", "Our list of phases has no other structure of this formula, so none was compared.", "In our tests on five chlorides and bromides, the gap in r²SCAN with a U was up to 1.5 eV too narrow.", "r²SCAN+U+rVV10 can choose the wrong magnetic order, or give one to a crystal that really has none."], "caution": "Some of these results are doubtful; see the notes after them.", "structure": {"cell": {"a": 7.225, "b": 7.912, "c": 13.037, "beta": 124.07}, "sites": [["Tl", "4e", 0.2897, 0.0902, 0.7519], ["Sn", "2a", 0, 0, 0], ["V", "2d", 0.5, 0, 0.5], ["Br", "4e", 0.163, 0.0143, 0.2634], ["Br", "4e", 0.235, 0.6736, 0.0436], ["Br", "4e", 0.3795, 0.206, 0.0453]], "relaxed_in": "r²SCAN+U+rVV10 (U = 1 eV on V)", "before_relaxation": {"source": "a calculated one from the Alexandria database", "space_group": "P2_1/c", "cell": {"a": 7.505, "b": 7.902, "c": 13.244, "beta": 124.48}, "sites": [["Tl", "4e", 0.2778, 0.0788, 0.752], ["Sn", "2a", 0, 0, 0], ["V", "2d", 0.5, 0, 0.5], ["Br", "4e", 0.1729, 0.0147, 0.2661], ["Br", "4e", 0.2526, 0.6808, 0.0441], ["Br", "4e", 0.3683, 0.2145, 0.045]]}}, "values": {"formation_energy_eV_per_atom": -0.967, "energy_above_hull_meV_per_atom": 41, "band_gap_eV": 2.28, "gap_is_direct": false, "least_direct_gap_eV": 2.41, "density_g_per_cm3": 5.69, "volume_Å3_per_atom": 30.87, "magnetic_order": "antiferromagnetic", "kind_of_order_is_decided_in_this_method": false, "net_moment_μB_per_formula_unit": 0.0, "formation_energy_with_spin_orbit_eV_per_atom": -0.927, "band_gap_with_spin_orbit_eV": 2.19, "dimensions_of_bonding": 3, "is_polar": false, "nearest_neighbours_Å": {"V–Br": 2.65, "Sn–Br": 2.94, "Tl–Br": 3.27}, "neighbours": {"Tl": "8 Br at 3.27 to 3.64 Å [1 more Br at 4.15 Å]", "Sn": "6 Br (2 at 2.94, 2 at 2.95 and 2 at 2.97 Å) [SnBr₆ octahedron, angles 86 to 94°]", "V": "6 Br (2 at 2.65 and 4 at 2.66 Å) [VBr₆ octahedron]", "Br1": "1 V at 2.65 Å, 1 Sn at 2.94 Å and 2 Tl at 3.27 and 3.29 Å", "Br2": "1 V at 2.66 Å, 1 Sn at 2.97 Å and 3 Tl (1 at 3.27, 1 at 3.48 and 1 at 3.64 Å)", "Br3": "1 V at 2.66 Å, 1 Sn at 2.95 Å (V–Br–Sn 145°) and 3 Tl (1 at 3.33, 1 at 3.50 and 1 at 3.62 Å)"}, "lowest_mixture_of_other_formulas": [{"formula": "TlVBr3", "space_group": "Pnma", "share_of_atoms": 0.5, "formation_energy_eV_per_atom": -1.117, "structure_is_by_analogy": true}, {"formula": "TlSn2Br5", "space_group": "I4/mcm", "share_of_atoms": 0.32, "formation_energy_eV_per_atom": -0.884, "structure_is_from": "the Materials Project"}, {"formula": "Tl3SnBr5", "space_group": "P2_12_12_1", "share_of_atoms": 0.18, "formation_energy_eV_per_atom": -0.927, "structure_is_by_analogy": true}], "energy_above_that_mixture_meV_per_atom": 41}, "notes_on_the_results": {"notes": ["Through its 8 Br, Tl shares faces with 1 Sn and 1 V, edges with 4 Tl, 2 Sn and 2 V, and corners with 6 Tl, 1 Sn and 1 V. Through its 6 Br, Sn shares faces with 2 Tl, edges with 4 Tl, and corners with 2 Tl and 6 V. Through its 6 Br, V shares faces with 2 Tl, edges with 4 Tl, and corners with 2 Tl and 6 Sn.", "The formation energy is relative to hcp Tl, grey Sn, V's fitted energy and solid Br₂.", "The magnetic order is undecided, since the lowest states are too close to rank with confidence. The spins lie 7.2 Å or more apart and hardly couple, so they would be paramagnetic at all but the lowest temperatures.", "Occupations of the d shells' natural orbitals, out of 1 for each spin, with U = 1 eV on V: V, majority 0.99 × 3, 0.17, 0.16 and minority 0.13, 0.12, 0.03 × 3.", "The band gap is indirect, from the zone-boundary point k = (0.5, 0.5, −1) to the zone-boundary point k = (0.5, 0, −1). The least direct gap lies at the zone-boundary point k = (0.5, 0.5, −1). Here k is in the reciprocal axes of the conventional cell."]}, "run_times": {"relaxation_and_ground_state": ["The learned potential PET-OMat, first guess at the structure, which DFT may not use (20 atoms): 11 s on 4 vCPUs (AMD EPYC).", "Our DFT code, r²SCAN+U+rVV10 single point, 8 runs (spin-polarised): from 6 s (20 atoms, 12 k-points, light settings) to 23 s (40 atoms, 8 k-points, light settings) on 16 vCPUs (Intel Xeon), summing to 1.7 min.", "Our DFT code, r²SCAN+U+rVV10 single point, 2 runs (20 atoms, 12 k-points, light settings): 15 s and 42 s (spin-polarised) on 4 vCPUs (Intel Xeon).", "Our DFT code, r²SCAN+U+rVV10 relaxation, 3 runs (20 atoms, spin-polarised): from 26 s to 34 s (both of those: 72 k-points, 2 steps) on 16 vCPUs (Intel Xeon), summing to 92 s.", "Our DFT code, r²SCAN+U+rVV10 single point with band energies, 3 runs (20 atoms, spin-polarised): from 19 s (12 k-points, bands at 11 k-points) to 84 s (72 k-points, bands at 96 k-points) on 16 vCPUs (Intel Xeon), summing to 2.9 min.", "Our DFT code, r²SCAN+U+rVV10+SOC single point with band energies (20 atoms, 12 k-points, bands at 11 k-points): 43 s on 16 vCPUs (Intel Xeon).", "Together these used 1.9 vCPU-hours."]}}